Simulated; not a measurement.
{"formula": "CuSCN", "space_group": "Pbca", "property": "relaxed structure and ground state", "method": {"name": "PBE0", "program": "dft", "in_general": "The crystal is relaxed with density functional theory in a plane-wave PAW code, using PBE0, a hybrid functional with a quarter of exact exchange, with spin. DFT starts from a learned potential's guess (PET-MAD or PET-OMat) where that lies near the starting structure, and from the starting structure too where the guess goes far. A few collinear magnetic orders are tried wherever a moment survives, and the relaxation keeps the starting symmetry unless such an order lowers it. All this is at 0 K, for perfectly ordered crystals, without zero-point energy, spin–orbit coupling, a Hubbard U or long-range dispersion forces. Here r²SCAN relaxes each crystal first and searches its magnetic orders. PBE0 then relaxes it again on a coarser k-mesh, and its energy is corrected to the usual mesh by the change that r²SCAN shows between the two. In HSE06, where we tested it, that leaves an error of about 2 meV per atom in an insulator, and up to 20 in a metal. Where both functionals give a crystal no moments and a gap of over 0.15 eV, and r²SCAN shows that the coarser mesh displaces its structure, that is corrected in the same way.", "caveats": ["PBE0 is meant for wide gaps. In our tests, those that it put under 5 eV were 0.5 eV too wide on average, though ZnO's and AgCl's were a little too narrow."]}, "structure": {"cell": {"a": 6.744, "b": 11.006, "c": 7.317}, "sites": [["Cu", "8c", 0.1416, 0.185, 0.1518], ["C", "8c", 0.1404, 0.5776, 0.7944], ["N", "8c", 0.1225, 0.0184, 0.2323], ["S", "8c", 0.1703, 0.7164, 0.8803]], "relaxed_in": "PBE0", "starting_structure": "a calculated one from the Materials Project", "before_relaxation": {"space_group": "Pbca", "cell": {"a": 6.659, "b": 11.005, "c": 7.223}, "sites": [["Cu", "8c", 0.1363, 0.1841, 0.1561], ["C", "8c", 0.1397, 0.5782, 0.7954], ["N", "8c", 0.118, 0.0194, 0.2319], ["S", "8c", 0.1738, 0.7165, 0.8825]]}}, "values": {"volume_Å3_per_atom": 16.97, "density_g_per_cm3": 2.97, "formation_energy_eV_per_atom": 0.131, "band_gap_eV": 4.41, "least_direct_gap_eV": 4.41, "magnetic_order": "none"}, "notes_on_the_results": {"notes": ["Relaxed CuSCN: space group Pbca, 32 atoms in the primitive cell, 16.97 Å³ per atom, 2.97 g/cm³", "Neighbours: Cu has 1 N at 1.93 Å and 3 S (1 at 2.36 and 2 at 2.38 Å) [CuNS₃ tetrahedron, angles 104 to 115°]. C has 1 N at 1.16 Å and 1 S at 1.66 Å (N–C–S 179°). N has 1 C at 1.16 Å and 1 Cu at 1.93 Å (C–N–Cu 169°). S has 1 C at 1.66 Å and 3 Cu (1 at 2.36 and 2 at 2.38 Å). The shortest Cu–Cu distance is 3.67 Å.", "Formation energy: 0.131 eV per atom, from fcc Cu (space group Fm-3m), graphite (space group P6_3/mmc), N₂ molecules and orthorhombic S₈ (space group Fddd).", "Magnetism: no moments.", "r²SCAN had relaxed the crystal to 16.12 Å³ per atom.", "Band gap (PBE0): 4.41 eV, direct, at Γ. On this structure r²SCAN's gap is 2.62 eV, and direct. PBE0 is meant for wide gaps. In our tests, those that it put under 5 eV were 0.5 eV too wide on average, though ZnO's and AgCl's were a little too narrow."]}, "run_times": {"this_calculation": ["The learned potential PET-MAD, first guess at the structure, which DFT may not use (32 atoms): 11 s on 4 vCPUs (Intel Xeon).", "r²SCAN single point, 3 runs (32 atoms): from 8 s (24 k-points, spin-polarised) to 10 s (72 k-points) on 16 vCPUs (AMD EPYC), summing to 26 s.", "r²SCAN single point (32 atoms, 12 k-points): 12 s on 4 vCPUs (AMD EPYC).", "r²SCAN relaxation (32 atoms, 24 k-points, 5 steps): 8 s on 16 vCPUs (AMD EPYC).", "PBE0 relaxation (32 atoms, 12 k-points, 7 steps): 1.7 min on 16 vCPUs (AMD EPYC).", "r²SCAN single point with band energies (32 atoms, 18 k-points, bands at 54 k-points): 13 s on 16 vCPUs (AMD EPYC).", "r²SCAN single point with band energies (32 atoms, 18 k-points, bands at 4 k-points): 24 s on 4 vCPUs (AMD EPYC).", "PBE0 single point with band energies (32 atoms, 18 k-points, bands at 1 k-point): 1.7 min on 16 vCPUs (AMD EPYC).", "Together these used 71 vCPU-minutes."]}}